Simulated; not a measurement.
{"formula": "KEuAg2Te4", "space_group": "P4mm", "property": "electric field gradients and quadrupole couplings", "method": {"name": "r²SCAN+rVV10", "program": "dft", "known_error": "In our tests on 74 crystals, none a known magnet or with a U, 83 quadrupole couplings lay typically 10% from the measured ones, but small ones can be far off, and in four salts with nearly degenerate d orbitals Fe's Mössbauer splittings were mostly 1.6 to 3 times too large."}, "notes": ["The gradients are for atoms at rest. Vzz is the tensor's principal value of largest size. A coupling is the size of eQVzz/h, for the isotope's tabulated quadrupole moment Q (Stone, IAEA, INDC(NDS)-0833, 2021). A site's number counts its element's sites in the structure's order.", "Spin–orbit coupling is left out, which can move the gradients at and beside Eu and Te. In our tests it moved some heavy elements' by next to nothing, and Bi's in Bi₂Se₃ by over half.", "We haven't compared a gradient at Eu with measurement, so the known error doesn't cover it.", "The gradients are those of the magnetic state, whose order, uneven filling of the orbitals or slight distortion can give a site a gradient or an asymmetry that the structure's symmetry forbids. Where it makes a site's atoms differ, the largest is given. An NQR line leaves out the hyperfine field of that order, which would split it.", "The remaining notes are on the crystal's structure and ground state.", "r²SCAN puts Eu's filled 4f levels too high, which narrows the gap of a compound of divalent Eu or closes it, and its volume can be 5% too small."], "caution": "Some of these results are doubtful; see the notes after them.", "structure": {"cell": {"a": 4.458, "c": 11.588}, "sites": [["K", "1a", 0, 0, 0], ["Ag", "2c", 0.5, 0, 0.2739], ["Eu", "1b", 0.5, 0.5, 0.53], ["Te", "1a", 0, 0, 0.4416], ["Te", "1b", 0.5, 0.5, 0.1244], ["Te", "2c", 0.5, 0, 0.7484]], "relaxed_in": "r²SCAN+rVV10", "starting_structure": "a calculated one, made by putting other elements into a structure from the Materials Project or the Crystallography Open Database and relaxing it with the learned potential PET-OMat"}, "values": {"sites": {"K": {"Vzz_1e21_V_per_m2": 0.24, "asymmetry": 0.0, "Vzz_axis": "along c", "isotope": "39K", "quadrupole_coupling_size_MHz": 0.343, "highest_NQR_line_MHz": 0.172}, "Ag": {"Vzz_1e21_V_per_m2": 3.51, "asymmetry": 0.93}, "Eu": {"Vzz_1e21_V_per_m2": 2.55, "asymmetry": 0.0, "isotope": "151Eu", "quadrupole_coupling_size_MHz": 55.7, "highest_NQR_line_MHz": 16.7}, "Te1": {"Vzz_1e21_V_per_m2": 2.89, "asymmetry": 0.0}, "Te2": {"Vzz_1e21_V_per_m2": 14.4, "asymmetry": 0.0}, "Te3": {"Vzz_1e21_V_per_m2": -58.6, "asymmetry": 0.05}}}, "ground_state": {"method": "r²SCAN+rVV10", "program": "dft", "energy_above_hull_meV_per_atom": 0, "magnetic_order": "ferromagnetic", "kind_of_order_is_decided_in_this_method": false}, "notes_on_the_results": {"notes": ["At Ag, Eu, Te1, Te2 and Te3, a coarser mesh of k-points may change the gradient by up to a quarter, or by 0.04 × 10²¹ V/m² where it is small.", "Where the asymmetry is near 1, Vzz's sign and axis say little.", "The remaining notes are on the crystal's structure and ground state.", "The magnetic order is undecided, since the lowest states are too close to rank with confidence.", "r²SCAN+rVV10 can choose the wrong magnetic order in a metal."]}, "run_times": {"this_property": ["r²SCAN+rVV10 single point with electric field gradients, 2 runs (8 atoms, spin-polarised): 89 s (784 k-points) and 3.2 min (1,620 k-points) on 16 vCPUs (Intel Xeon)."]}}